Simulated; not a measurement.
{"formula": "LiNdGe", "space_group": "P-62m", "property": "optical response and colour of a metal", "method": {"name": "r²SCAN", "program": "our DFT code", "known_error": "In our tests on 21 metals, its reflectance near 633 nm missed the measured one by 4 percentage points in the median, but by 19 to 28 in copper, TiN and AuAl₂, and in an earlier test by 38 in VN."}, "notes": ["The spectrum is that of independent particles, without local fields or spin–orbit coupling. The free electrons' damping isn't calculated, but taken as 0.1 eV. The transitions between bands are smeared by 0.1 eV, and their lifetimes, which would smooth peaks and dips, are left out.", "A reflectance is a flat surface's at normal incidence, and the colour is that of its mirror reflection in daylight. They and ε are means over polarisations. The film is free-standing and has that mean ε, and the sunlight is AM1.5G. The sphere is far smaller than the wavelength, and a value for a range is a mean over photon energy.", "The 4f electrons of Nd are held in the core, so every transition from or to them is missing.", "The remaining notes are on the crystal's structure and ground state.", "Nd is calculated as trivalent, with its 4f electrons held in the core, so their moment and levels are left out. Its PAW file is pslibrary's, regenerated with an added f projector that was set by agreement with VASP."], "caution": "Some of these results are doubtful; see the notes after them.", "structure": {"cell": {"a": 7.316, "c": 4.353}, "sites": [["Li", "3f", 0.2326, 0, 0], ["Nd", "3g", 0.5822, 0, 0.5], ["Ge", "1b", 0, 0, 0.5], ["Ge", "2c", "1/3", "2/3", 0]], "relaxed_in": "r²SCAN", "starting_structure": "a calculated one from the Materials Project"}, "values": {"unscreened_plasma_energy_of_free_electrons_eV": null, "polarisation_of_plasmon_and_onset": "none, as they are those of the mean ε", "lowest_plasmon_eV": null, "interband_onset_eV": null, "reflectance_percent": {"450 nm": 49, "550 nm": 52, "633 nm": 51, "650 nm": 51}, "permittivity_at_633_nm": {"ε1": 12, "ε2": 23}, "interband_ε2": {"0.5 eV": 15, "0.75 eV": 14, "1 eV": 12, "1.25 eV": 13, "1.5 eV": 16, "2 eV": 23, "3 eV": 13, "5 eV": 7.1}, "colour_CIELAB": {"L*": 77, "a*": -3, "b*": 2, "C*": 3}, "sunlight_absorbed_by_an_opaque_piece_percent": 52, "daylight_through_a_10_nm_film_percent": 20, "width_of_hyperbolic_range_eV": 0.0, "absorption_of_a_small_sphere_in_water_um2_per_um3": {"400 to 700 nm": 14, "700 to 1350 nm": 3.2}, "mean_interband_ε2_from_800_to_2500_nm": 13}, "ground_state": {"method": "r²SCAN", "program": "our DFT code", "energy_above_hull_meV_per_atom": 0, "magnetic_order_without_4f_moments": "none"}, "notes_on_the_results": {"notes": ["In this method it is a semimetal, whose few free carriers depend on how the Fermi level is smeared. Their plasma energy comes out about 0.7 eV (0.4 across c and 1.0 along c), which is too rough to count as a value, and the plasmon gets none either.", "Up to 8 eV, the mean ε₂ of the transitions between bands has local peaks of 23 at 2.1 eV and 8.4 at 5.2 eV. It is already over 1 at 0.3 eV, the lowest energy that is looked at, so no onset is given.", "At 633 nm, depending on the polarisation, it reflects 52% across c and 49% along c, a contrast of 4 points by the unrounded values.", "Between 0.5 and 5 eV, a small sphere of it in water absorbs with its most prominent peak at 4.72 eV, where its cross-section for each volume is 70 μm² per μm³ and ε is −1.1 + 5.6i. The sphere's plasmon needs ε₁ near −3.5 and a small ε₂.", "From 3.52 eV to 4.48 eV, ε₁ is negative for one polarisation and positive for another, and that is the widest of several such stretches. But to count as hyperbolic it has to be larger in size than ε₂ in both, and no such range is 0.05 eV wide. Within that stretch it comes nearest at 4.19 eV, where ε is −2.6 + 8.7i across c and 3.1 + 10i along c.", "The remaining notes are on the crystal's structure and ground state.", "The ground state's bands, in r²SCAN, touch or overlap only slightly, and that functional can close a real gap."]}, "run_times": {"this_property": ["Our DFT code, r²SCAN single point with independent-particle optics (9 atoms, 360 k-points, 73 empty bands): 35 min on 4 vCPUs (AMD EPYC)."]}}